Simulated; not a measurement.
{"formula": "La2GaN3", "space_group": "C2/c", "property": "lattice thermal conductivity", "of": {"temperature_K": 600}, "method": {"name": "the phonons' Boltzmann equation with three-phonon, four-phonon and isotope scattering, and wave-like tunnelling between branches, on forces from r²SCAN", "program": "The DFT code, phono3py 4.13 and FourPhonon 1.3, with our own scripts for the force constants", "known_error": "In our test of r²SCAN near 300 K on 7 crystals with such strongly damped phonons, it was typically a factor of 1.4 from the measured value, and mostly too low."}, "notes": ["The crystal is taken as perfectly ordered, and any mixing of its elements on one kind of site, as in a solid solution, would usually lower the conductivity, and greatly if their masses differ widely.", "The conductivity is a mean over directions, for the perfect lattice as it is at 0 K, whether or not that survives to this temperature.", "The force constants were fitted to the forces in 70 randomly displaced supercells, with Born charges found by perturbation theory with r²SCAN.", "The strongest bonds set the cubic forces' share, which says little of a loosely held atom.", "The carriers' medians are weighted by the heat that each mode carries, and that of the free path needn't be the product of the other two. These medians follow whichever modes still carry the heat, so more scattering can raise them.", "Branches are counted from the lowest at each wavevector.", "The phonons' mesh has 270 wavevectors, and a listed mode's share of the heat is that of all its equivalent wavevectors together. The modes nearest Γ also stand for the longer waves that the mesh misses, so their shares, and those of the lowest frequencies, depend on the mesh.", "Tunnelling between branches is in the conductivity, and is left out of the shares of the heat and of the medians.", "The grains' walls are taken to scatter every phonon. The values by axis within one grain have the bulk crystal's tunnelling.", "An element's sites are numbered in the order in which the structure lists them.", "Wavevectors q are in the reciprocal axes of the conventional cell.", "The remaining notes are on the crystal's structure and ground state.", "The gap in r²SCAN is typically 20 to 30% too narrow, by our tests."], "caution": "Some of these results are doubtful; see the notes after them.", "structure": {"cell": {"a": 5.714, "b": 10.932, "c": 11.993, "beta": 93.48}, "sites": [["La", "8f", 0.2391, 0.1053, 0.4252], ["La", "8f", 0.2395, 0.2068, 0.8491], ["Ga", "8f", 0.2308, 0.4985, 0.3372], ["N", "4e", 0, 0.5982, 0.25], ["N", "4e", 0, 0.9926, 0.25], ["N", "8f", 0.1741, 0.3229, 0.3703], ["N", "8f", 0.2176, 0.1005, 0.0286]], "relaxed_in": "r²SCAN", "starting_structure": "a calculated one from the Materials Project"}, "values": {"conductivity_W_per_m_K": 1.6, "conductivity_by_axis_W_per_m_K": {"a": 1.6, "b": 1.6, "c": 1.7}, "isotopically_pure_conductivity_W_per_m_K": 1.6, "conductivity_in_100_nm_grains_W_per_m_K": 1.4, "conductivity_by_axis_within_one_100_nm_grain_W_per_m_K": {"a": 1.4, "b": 1.4, "c": 1.6}, "frequency_below_which_heat_is_carried_in_100_nm_grains_cm-1": {"50%": 60, "90%": 327}, "percent_of_heat_by_the_lowest_three_branches_in_100_nm_grains": 55, "lattice_thermal_diffusivity_mm2_per_s": 0.65, "isochoric_heat_capacity_MJ_per_m3_K": 2.52, "heat_carriers": {"median_free_path_nm": 13, "median_speed_km_per_s": 2.8, "median_lifetime_ps": 3.4, "percent_of_heat_capacity_that_carries_half_the_heat": 0.47}, "frequency_below_which_heat_is_carried_cm-1": {"50%": 49, "90%": 259}, "percent_of_heat_by_frequency_cm-1": {"0 to 50": 51, "50 to 100": 27, "100 to 150": 7, "150 to 200": 3, "200 to 250": 2, "250 to 300": 1, "300 to 350": 1, "350 to 400": 1, "400 to 450": 1, "over 450": 5}, "percent_of_heat_by_branch": {"1": 18, "2": 26, "3": 17, "4": 5, "5": 8, "6": 1, "7 to 72": 25}, "modes_that_carry_the_most_heat": [{"branch": 3, "at": "q = (1/9, 0, 0)", "equivalent_wavevectors": 2, "frequency_cm-1": 32, "speed_km_per_s": 4.8, "lifetime_ps": 18, "percent_of_heat": 5.2}, {"branch": 3, "at": "q = (0, 1/5, 0)", "equivalent_wavevectors": 2, "frequency_cm-1": 36, "speed_km_per_s": 5.8, "lifetime_ps": 14, "percent_of_heat": 5.1}, {"branch": 2, "at": "q = (1/9, 0, 0)", "equivalent_wavevectors": 2, "frequency_cm-1": 22, "speed_km_per_s": 3.5, "lifetime_ps": 22, "percent_of_heat": 3.3}, {"branch": 2, "at": "q = (0, 1/5, 0)", "equivalent_wavevectors": 2, "frequency_cm-1": 20, "speed_km_per_s": 3.2, "lifetime_ps": 25, "percent_of_heat": 2.9}, {"branch": 5, "at": "q = (0, 1/5, 1/3)", "equivalent_wavevectors": 4, "frequency_cm-1": 66, "speed_km_per_s": 5.4, "lifetime_ps": 3.1, "percent_of_heat": 2.6}, {"branch": 1, "at": "q = (1/9, 1/5, 0)", "equivalent_wavevectors": 4, "frequency_cm-1": 26, "speed_km_per_s": 2.8, "lifetime_ps": 15, "percent_of_heat": 2.6}, {"branch": 2, "at": "q = (1/9, 1/5, 0)", "equivalent_wavevectors": 4, "frequency_cm-1": 30, "speed_km_per_s": 3.3, "lifetime_ps": 11, "percent_of_heat": 2.6}, {"branch": 2, "at": "q = (0, 1/5, 1/3)", "equivalent_wavevectors": 4, "frequency_cm-1": 36, "speed_km_per_s": 3.1, "lifetime_ps": 8.5, "percent_of_heat": 2.3}], "heat_capacity_weighted_anharmonic_linewidth_percent_of_frequency": 6.4, "cubic_forces_at_classical_thermal_displacements_percent_of_harmonic": 21, "four_phonon_percent_of_heat_carrying_phonons_scattering": 15, "tunnelling_percent_of_conductivity": 36}, "ground_state": {"method": "r²SCAN", "program": "dft", "energy_above_hull_meV_per_atom": 0, "magnetic_order": "none"}, "notes_on_the_results": {"notes": ["The conductivity would be 12% higher without four-phonon scattering, and unchanged in the relaxation-time approximation.", "Our own correction for the longest sound waves, which phono3py's mesh samples poorly, gives 11% of the conductivity.", "Tunnelling isn't calculated again for the mean values without four-phonon scattering, with one isotope of each element and in grains, but is held at 0.58 W/(m K).", "By the fitted force constants, the lowest optical mode at Γ is 63 cm⁻¹, moving the atoms mostly along a, with 77% of its kinetic energy on La (51% on La1 and 25% on La2) and 14% on Ga; and the lowest mode of the waves that double the cell, at q = (0, 0, 1/2), is 43 cm⁻¹, moving the atoms mostly along a, with 76% of its kinetic energy on La (43% on La1 and 33% on La2) and 16% on Ga.", "At 600 K its phonons are strongly damped. Heat then also shifts their frequencies, which is left out, and can change the value by a third or more.", "A separate calculation of its harmonic spectrum, by frozen waves, found no imaginary mode at its own wavevectors."]}, "run_times": {"this_property": ["Drawing of randomly displaced supercells: 2 s on 4 vCPUs (AMD EPYC).", "r²SCAN single point, 68 runs: from 11 s (72 atoms, 4 k-points) to 46 s (120 atoms, 6 k-points) on 16 vCPUs (AMD EPYC), summing to 24 min.", "r²SCAN single point, 6 runs (72 atoms): from 26 s (2 k-points) to 33 s (3 k-points) on 4 vCPUs (AMD EPYC), summing to 3.0 min.", "r²SCAN DFPT permittivity and Born charges with their ground state (24 atoms, 48 k-points, further k-points of its own for the field's response): 40 s on 16 vCPUs (AMD EPYC).", "phono3py and FourPhonon, phonon Boltzmann transport with three-phonon scattering and randomly sampled four-phonon processes, after a fit of force constants to given forces (24 atoms, 270 three-phonon q-points): 9.3 min on 16 vCPUs (AMD EPYC).", "Together these used 9.3 vCPU-hours."]}}